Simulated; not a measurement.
{"formula": "Ta3Se4", "space_group": "C2/m", "property": "electric field gradients and quadrupole couplings", "method": {"name": "r²SCAN", "program": "dft", "known_error": "In our tests on 74 crystals, none a known magnet or with a U, 83 quadrupole couplings lay typically 10% from the measured ones, but small ones can be far off, and in four salts with nearly degenerate d orbitals Fe's Mössbauer splittings were mostly 1.6 to 3 times too large."}, "notes": ["The gradients are for atoms at rest. Vzz is the tensor's principal value of largest size. A coupling is the size of eQVzz/h, for the isotope's tabulated quadrupole moment Q (Stone, IAEA, INDC(NDS)-0833, 2021). A site's number counts its element's sites in the structure's order.", "Spin–orbit coupling is left out, which can move the gradients at and beside Ta. In our tests it moved some heavy elements' by next to nothing, and Bi's in Bi₂Se₃ by over half.", "The gradients are those of the magnetic state, whose order, uneven filling of the orbitals or slight distortion can give a site a gradient or an asymmetry that the structure's symmetry forbids. Where it makes a site's atoms differ, the largest is given. An NQR line leaves out the hyperfine field of that order, which would split it.", "The remaining notes are on the crystal's structure and ground state.", "The magnetic orders were compared without spin–orbit coupling, which is strong on Ta, and can change which is lowest."], "caution": "Some of these results are doubtful; see the notes after them.", "values": {"sites": {"Ta1": {"Vzz_1e21_V_per_m2": -6.89, "asymmetry": 0.23, "Vzz_axis": "at 26° to its shortest bond (to Se)", "isotope": "181Ta", "quadrupole_coupling_size_MHz": 528, "highest_NQR_line_MHz": 112}, "Ta2": {"Vzz_1e21_V_per_m2": 0.98, "asymmetry": 0.84, "Vzz_axis": "towards a neighbouring Se", "isotope": "181Ta", "quadrupole_coupling_size_MHz": 74.8, "highest_NQR_line_MHz": 14.8}, "Se1": {"Vzz_1e21_V_per_m2": -5.18, "asymmetry": 0.51}, "Se2": {"Vzz_1e21_V_per_m2": 3.04, "asymmetry": 0.42}}}, "structure": {"cell": {"a": 14.132, "b": 3.401, "c": 6.351, "beta": 114.28}, "sites": [["Ta", "2a", 0, 0, 0], ["Ta", "4i", 0.2563, 0, 0.3282], ["Se", "4i", 0.1018, 0, 0.4455], ["Se", "4i", 0.3615, 0, 0.0271]], "relaxed_in": "r²SCAN", "starting_structure": "a guess, made by putting other elements into another crystal's structure, and relaxing or resizing it with learned potentials"}, "ground_state": {"method": "r²SCAN", "program": "dft", "energy_above_hull_meV_per_atom": 75, "magnetic_order": "antiferromagnetic"}, "notes_on_the_results": {"notes": ["By Löwdin's projections, Ta1's d orbitals hold 4.05 electrons, and dxy + dx²−y² − (dxz + dyz)/2 − dz² is +0.02, with z along the axis of Vzz; Ta2's d orbitals hold 4.08 electrons, and dxy + dx²−y² − (dxz + dyz)/2 − dz² is −0.06, with z along the axis of Vzz. These counts move charge from anions to cations, so they compare only between sites with like neighbours, and to about 0.03 electron. A positive imbalance makes Vzz more positive, but uneven p orbitals, which aren't counted, often outweigh it.", "At Se1 and Se2, a coarser mesh of k-points may change the gradient by up to a quarter, or by 0.04 × 10²¹ V/m² where it is small.", "Where the asymmetry is near 1, Vzz's sign and axis say little.", "The remaining notes are on the crystal's structure and ground state.", "The crystal lies 75 meV per atom above another structure of this formula, one built by analogy with a form of Nb₃Se₄, in space group P6_3/m.", "Only some starts reach its moments, and DFT often gives such a metal moments that the real one lacks, so this one's may not be real."]}, "run_times": {"this_property": ["r²SCAN single point with electric field gradients, 2 runs (14 atoms, spin-polarised): 92 s (336 k-points) and 2.9 min (720 k-points) on 16 vCPUs (AMD EPYC).", "r²SCAN single point (14 atoms, 432 k-points, spin-polarised): 3.0 min on 16 vCPUs (AMD EPYC).", "Together these used 2.0 vCPU-hours."]}}